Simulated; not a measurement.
{"formula": "NaErCl4", "space_group": "P2/c", "property": "electric field gradients and quadrupole couplings", "method": {"name": "r²SCAN+rVV10", "program": "our DFT code", "known_error": "In our tests on 74 crystals, 83 quadrupole couplings of various elements lay typically 10% from the measured ones, and within 25% four times in five, though small ones can be far off."}, "notes": ["The gradients are for atoms at rest. Vzz is the tensor's principal value of largest size. A coupling is the size of eQVzz/h, for the isotope's tabulated quadrupole moment Q (Stone, IAEA, INDC(NDS)-0833, 2021). A site's number counts its element's sites in the structure's order.", "Any hyperfine field from the 4f moments of Er is left out.", "The remaining notes are on the crystal's structure and ground state.", "Er is calculated as trivalent, with its 4f electrons held in the core, so their moment and levels are left out. Its PAW file is pslibrary's, regenerated with an added f projector that was set by agreement with VASP.", "The gap in r²SCAN+rVV10 is usually too narrow, but the 4f levels that are left out, above all Pr's and Tb's, can really lie inside a wide gap, and make the real one narrower still."], "caution": "Some of these results are doubtful; see the notes after them.", "structure": {"cell": {"a": 6.23, "b": 7.557, "c": 6.673, "beta": 91.43}, "sites": [["Na", "2e", 0, 0.1447, 0.25], ["Er", "2f", 0.5, 0.6568, 0.25], ["Cl", "4g", 0.2476, 0.1209, 0.59], ["Cl", "4g", 0.2693, 0.3958, 0.0699]], "relaxed_in": "r²SCAN+rVV10", "starting_structure": "a calculated one from the Materials Project"}, "values": {"sites": {"Na": {"Vzz_1e21_V_per_m2": -0.4, "asymmetry": 0.16, "isotope": "23Na", "quadrupole_coupling_size_MHz": 1.01, "highest_NQR_line_MHz": 0.506}, "Er": {"Vzz_1e21_V_per_m2": null}, "Cl1": {"Vzz_1e21_V_per_m2": 4.27, "asymmetry": 0.57, "Vzz_axis": "towards a neighbouring Er", "isotope": "35Cl", "quadrupole_coupling_size_MHz": 8.44, "highest_NQR_line_MHz": 4.44}, "Cl2": {"Vzz_1e21_V_per_m2": -5.22, "asymmetry": 0.23, "Vzz_axis": "at 85° to its shortest bond (to Er)", "isotope": "35Cl", "quadrupole_coupling_size_MHz": 10.3, "highest_NQR_line_MHz": 5.2}}}, "ground_state": {"method": "r²SCAN+rVV10", "program": "our DFT code", "energy_above_hull_meV_per_atom": 3, "magnetic_order_without_4f_moments": "none"}, "notes_on_the_results": {"notes": ["In 10²¹ V/m², Vzz comes out as +4.83 (asymmetry 0.84) at Er. That isn't given as a value, since the 4f electrons are frozen as a round shell, which leaves out their own gradient.", "By Löwdin's projections, Cl1's p orbital along the axis of Vzz holds 1.80 electrons, and the two across it 1.89 each on average; Cl2's p orbital along the axis of Vzz holds 1.89 electrons, and the two across it 1.80 each on average. These counts move charge from anions to cations, so they compare only between sites with like neighbours, and to about 0.03 electron. In our tests an imbalance of under 0.2 electron followed the gradient poorly.", "Where the asymmetry is near 1, Vzz's sign and axis say little."]}, "run_times": {"this_property": ["Our DFT code, r²SCAN+rVV10 single point with electric field gradients (12 atoms, 120 k-points): 8 s on 16 vCPUs (AMD EPYC).", "Our DFT code, r²SCAN+rVV10 single point (12 atoms, 120 k-points): 12 s on 16 vCPUs (AMD EPYC).", "Together these used 5.3 vCPU-minutes."]}}